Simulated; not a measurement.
{"formula": "Cs2Tb2HfTe6", "space_group": "C2/m", "property": "band gap", "method": {"name": "HSE06, without phonons or spin–orbit coupling, but for the values that name the coupling", "program": "our DFT code", "known_error": "In our tests on six semiconductors with 4f electrons in the core, HSE06's gap was narrower than the measured one, mostly an edge of absorption, by 0.35 eV on average and by up to 0.6."}, "notes": ["Real 4f levels can lie within the gap, and absorb light below it.", "Coordinates of k are in the reciprocal axes of the conventional cell.", "The remaining notes are on the crystal's structure and ground state.", "Tb is calculated as trivalent, with its 4f electrons held in the core, so their moment and levels are left out. Its PAW file is pslibrary's, regenerated with an added f projector that was set by agreement with VASP.", "The ground state's values with spin–orbit coupling are our DFT code's without it, plus the changes that VASP finds in r²SCAN, since our DFT code can't add it with our PAW files that hold 4f electrons in the core."], "caution": "The crystal's structure or ground state is in some doubt; see the notes after the results.", "structure": {"cell": {"a": 7.501, "b": 12.966, "c": 9.418, "beta": 106.33}, "sites": [["Cs", "4g", 0, 0.1722, 0], ["Tb", "4h", 0, 0.3321, 0.5], ["Hf", "2c", 0, 0, 0.5], ["Te", "4i", 0.2521, 0, 0.3129], ["Te", "8j", 0.2265, 0.1565, 0.6893]], "relaxed_in": "r²SCAN+rVV10", "starting_structure": "a calculated one from the Alexandria database"}, "values": {"band_gap_eV": 1.45, "gap_type": "indirect", "valence_top_at": "Γ", "conduction_bottom_at": "zone-boundary point k = (0, 1, 0)", "least_direct_gap_eV": 2.08, "least_direct_gap_at": "Γ", "band_gap_with_spin_orbit_eV": 1.14, "least_direct_gap_with_spin_orbit_eV": 1.71}, "ground_state": {"method": "r²SCAN+rVV10", "program": "our DFT code", "energy_above_hull_meV_per_atom": 17, "band_gap_eV": 1.1, "band_gap_with_spin_orbit_eV": 0.79, "magnetic_order_without_4f_moments": "none"}, "notes_on_the_results": {"notes": ["The gap with spin–orbit coupling is HSE06's, less the 0.31 eV that the coupling takes from the gap in VASP's r²SCAN on this structure. That is only an estimate, and may be too wide, since VASP's band edges weren't searched for. The least direct gap with it is estimated in the same way. The coupling can't be added in our DFT code, since our PAW files with 4f electrons in the core are only scalar-relativistic.", "The remaining notes are on the crystal's structure and ground state.", "The ground state's band edges weren't searched for again with spin–orbit coupling, so its gap with that may be too wide."]}, "run_times": {"this_property": ["Our DFT code, HSE06 single point with band energies (11 atoms, 45 k-points, bands at 6 k-points): 2.2 min on 32 vCPUs (AMD EPYC)."]}}